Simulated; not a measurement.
{"formula": "NaMnF3", "space_group": "Pnma", "property": "relaxed structure and ground state", "method": {"name": "SCAN", "program": "VASP 6.6.1", "in_general": "The crystal is relaxed with density functional theory in VASP, a plane-wave PAW code, using SCAN, a meta-GGA functional, with spin. DFT starts from a learned potential's guess (PET-MAD or PET-OMat) where that lies near the starting structure, and from the starting structure too where the guess goes far. A few collinear magnetic orders are tried wherever a moment survives, and the relaxation keeps the starting symmetry unless such an order lowers it. All this is at 0 K, for perfectly ordered crystals, without zero-point energy, spin–orbit coupling, a Hubbard U or long-range dispersion forces. VASP gives the energies, forces and stresses, and our own optimiser moves the atoms and the cell, with the stress corrected for the finite cutoff."}, "values": {"volume_Å3_per_atom": 12.36, "density_g_per_cm3": 3.63, "formation_energy_eV_per_atom": -2.921, "band_gap_eV": 3.06, "least_direct_gap_eV": 3.17, "magnetic_order": "antiferromagnetic", "net_spin_moment_μB_per_formula_unit": 0.0, "largest_atomic_spin_moment_μB": 4.21}, "structure": {"cell": {"a": 5.722, "b": 7.899, "c": 5.467}, "sites": [["Na", "4c", 0.0625, 0.25, 0.5186], ["Mn", "4a", 0, 0, 0], ["F", "4c", 0.4417, 0.25, 0.374], ["F", "8d", 0.1952, 0.5663, 0.3099]], "relaxed_in": "SCAN", "starting_structure": "a measured one from the Crystallography Open Database", "before_relaxation": {"space_group": "Pnma", "cell": {"a": 5.747, "b": 8.004, "c": 5.548}, "sites": [["Na", "4c", 0.0532, 0.25, 0.4926], ["Mn", "4a", 0, 0, 0], ["F", "4c", 0.4466, 0.25, 0.3792], ["F", "8d", 0.1935, 0.5578, 0.3124]]}}, "measured": ["Measured at an unlisted temperature: a = 5.747 Å, b = 8.004 Å and c = 5.548 Å (Ricerca Scientifica 39, 21, 1969; COD 1527946). The relaxed volume is 3.2% smaller. In the measured cell, the relaxed fractional coordinates put every atom within 0.16 Å of its measured place."], "notes_on_the_results": {"notes": ["Relaxed NaMnF₃: space group Pnma, 20 atoms in the primitive cell, 12.36 Å³ per atom, 3.63 g/cm³", "Neighbours: Na has 8 F at 2.25 to 2.85 Å [1 more F at 3.39 Å]. Mn has 6 F (4 at 2.10 and 2 at 2.12 Å) [MnF₆ octahedron, angles 87 to 93°]. F1 has 2 Mn at 2.12 Å and 2 Na at 2.25 and 2.31 Å. F2 has 2 Mn at 2.10 Å and 3 Na (1 at 2.27, 1 at 2.56 and 1 at 2.85 Å). The shortest Na–Mn distance is 3.19 Å, Na–Na 3.82 Å and Mn–Mn 3.95 Å.", "Formation energy: −2.921 eV per atom, from bcc Na (space group Im-3m), antiferromagnetic δ-Mn (space group Im-3m, not its usual form) and F₂ molecules.", "Magnetism: antiferromagnetic, with no net moment. Spins are opposed in all of the Mn–Mn pairs at 3.95 Å and in none at 5.47 Å. The spins form alternating (110) layers, 2.3 Å apart. The pairs that F bridges at over 140° are Mn–F–Mn at 3.96 Å (141°), all opposed. The moments within atomic spheres, whose radii are about 0.4 of each atom's shortest bond and so grow with it, are Mn ±4.21 μB.", "This is the lowest state found from 17 collinear starts. On the structure relaxed from parallel spins, rougher runs with fewer k-points give the states these energies in meV per Mn, by the share of Mn–Mn pairs that are opposed: this order (all at 3.95 Å, none at 5.47 Å and none at 5.59 Å), −38; 5/6 at 3.95 Å, none at 5.47 Å and half at 5.59 Å, −33; 2/3 at 3.95 Å, none at 5.47 Å and all at 5.59 Å, −27; half at 3.95 Å, none at 5.47 Å and half at 5.59 Å, −22; parallel, 0. With the full k-points, and relaxed only where that promised a gain, this state lies 37 meV per Mn below parallel spins. This order promised next to none, so its structure is the one to which the parallel start relaxed. The list leaves out further states, from −20 up.", "Band gap (SCAN): 3.06 eV, indirect, from the zone-boundary point k = (0, 0.5, 0.5) to Γ. The least direct gap is 3.17 eV, at Γ. Here k is in the reciprocal axes of the conventional cell."]}, "run_times": {"this_calculation": ["VASP, SCAN single point, 7 runs (20 atoms, spin-polarised, light settings): from 8.0 min (24 k-points) to 12 min (32 k-points) on 4 vCPUs (AMD EPYC), summing to 65 min.", "VASP, SCAN single point, 15 runs (spin-polarised): from 3.4 min (20 atoms, 24 k-points, light settings) to 17 min (40 atoms, 16 k-points, light settings) on 16 vCPUs, summing to 2.6 h.", "The learned potential PET-OMat, finite-difference Hessian to precondition DFT's relaxation (20 atoms): 8 s on 4 vCPUs (AMD EPYC).", "VASP, SCAN relaxation (20 atoms, 24 k-points, spin-polarised, 4 steps): 16 min on 16 vCPUs (AMD EPYC).", "VASP, SCAN single point with band energies (20 atoms, 90 k-points, bands at 120 k-points, spin-polarised): 38 min on 16 vCPUs (Intel Xeon).", "Together these used 60 vCPU-hours."]}}